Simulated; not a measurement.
{"formula": "Ca2IrGa2", "space_group": "C2/c", "property": "plasma frequency and Fermi velocity", "method": {"name": "r²SCAN", "program": "The DFT code and BoltzTraP2 26.3.1", "known_error": "In our tests on 28 metals, its plasma frequencies missed the measured ones by 13% in the median and were mostly too high, most of all in the magnets Fe and FeSn, at 1.7 and 2.6 times the measured."}, "notes": ["BoltzTraP2 interpolated the bands from 1944 irreducible k-points. The sums over the Fermi surface are at 300 K, without spin–orbit coupling. The plasma frequency is Drude's, unscreened. All electrons are taken to have one mean free path λ, which isn't calculated. Correlations that make electrons heavier are left out."], "structure": {"cell": {"a": 9.664, "b": 5.641, "c": 8.1, "beta": 101.28}, "sites": [["Ca", "8f", 0.1523, 0.1094, 0.1637], ["Ir", "4e", 0, 0.61, 0.25], ["Ga", "8f", 0.122, 0.3829, 0.5019]], "relaxed_in": "r²SCAN", "starting_structure": "a calculated one from the Alexandria database"}, "values": {"plasma_frequency_eV": 3.15, "rms_fermi_velocity_1e5_m_per_s": 3.64, "resistivity_times_mean_free_path_1e-16_ohm_m2": 19.6, "lowest_plasma_frequency_eV": 2.73, "highest_plasma_frequency_eV": 3.6, "resistivity_times_mean_free_path_along_best_axis_1e-16_ohm_m2": 16.3, "resistivity_times_mean_free_path_along_worst_axis_1e-16_ohm_m2": 25.7}, "ground_state": {"method": "r²SCAN", "program": "dft", "energy_above_hull_meV_per_atom": 53, "magnetic_order": "none"}, "notes_on_the_results": {"notes": ["The plasma frequency is 3.60 eV at 3° from the normal to the ab plane, 3.06 along b and 2.73 at 3° from a, with a root mean square of 3.15. On their own k-mesh, these sums have 0.62 states per eV and atom at the Fermi level.", "The resistivity times λ is 16.3 × 10⁻¹⁶ Ω m² normal to the ab plane, 18.9 along b and 25.7 along a, with a harmonic mean of 19.6."]}, "run_times": {"this_property": ["r²SCAN single point with band energies, 7 runs (10 atoms, 196 k-points): from 9 s (bands at 113 k-points) to 85 s (bands at 1,944 k-points) on 16 vCPUs, summing to 3.1 min.", "BoltzTraP2, band interpolation and Boltzmann transport, 4 runs (10 atoms, 6 bands): from 3 s (113 irreducible k-points) to 18 s (1,944 irreducible k-points) on 4 vCPUs (Intel Xeon), summing to 28 s.", "Together these used 51 vCPU-minutes."]}}